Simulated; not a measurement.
{"formula": "SrMg30CoO32", "space_group": "P4/mmm", "property": "electric field gradients and quadrupole couplings", "method": {"name": "r²SCAN+U (U = 2.3 eV on Co)", "program": "dft", "known_error": "In our tests on 74 crystals, none a known magnet or with a U, 83 quadrupole couplings lay typically 10% from the measured ones, but small ones can be far off, and in four salts with nearly degenerate d orbitals Fe's Mössbauer splittings were mostly 1.6 to 3 times too large."}, "notes": ["The gradients are for atoms at rest. Vzz is the tensor's principal value of largest size. A coupling is the size of eQVzz/h, for the isotope's tabulated quadrupole moment Q (Stone, IAEA, INDC(NDS)-0833, 2021). A site's number counts its element's sites in the structure's order.", "The remaining notes are on the crystal's structure and ground state.", "In our tests on oxides, the gap in r²SCAN with a U missed measured ones by 0.5 eV on average, and was about as often too wide as too narrow.", "r²SCAN+U can choose the wrong magnetic order, or give one to a crystal that really has none."], "caution": "Some of these results are doubtful; see the notes after them.", "structure": {"cell": {"a": 8.504, "c": 8.489}, "sites": [["Sr", "1a", 0, 0, 0], ["Mg", "1c", 0.5, 0.5, 0], ["Mg", "1d", 0.5, 0.5, 0.5], ["Mg", "2e", 0, 0.5, 0.5], ["Mg", "2f", 0, 0.5, 0], ["Mg", "4j", 0.2551, 0.2551, 0], ["Mg", "4k", 0.2501, 0.2501, 0.5], ["Mg", "8s", 0.2558, 0, 0.2552], ["Mg", "8t", 0.2506, 0.5, 0.2508], ["Co", "1b", 0, 0, 0.5], ["O", "2g", 0, 0, 0.2692], ["O", "2h", 0.5, 0.5, 0.2508], ["O", "4i", 0, 0.5, 0.2532], ["O", "4l", 0.2704, 0, 0], ["O", "4m", 0.2577, 0, 0.5], ["O", "4n", 0.2538, 0.5, 0], ["O", "4o", 0.2514, 0.5, 0.5], ["O", "8r", 0.2495, 0.2495, 0.2499]], "relaxed_in": "r²SCAN+U (U = 2.3 eV on Co)", "starting_structure": "a calculated one from the Materials Project"}, "values": {"sites": {"Sr": {"Vzz_1e21_V_per_m2": 0.84, "asymmetry": 0.41, "isotope": "87Sr", "quadrupole_coupling_size_MHz": 6.16, "highest_NQR_line_MHz": 1.01}, "Mg1": {"Vzz_1e21_V_per_m2": 0.47, "asymmetry": 0.0, "isotope": "25Mg", "quadrupole_coupling_size_MHz": 2.27, "highest_NQR_line_MHz": 0.68}, "Mg2": {"Vzz_1e21_V_per_m2": 0.032, "asymmetry": 0.16, "isotope": "25Mg", "quadrupole_coupling_size_MHz": 0.155, "highest_NQR_line_MHz": 0.046}, "Mg3": {"Vzz_1e21_V_per_m2": 0.69, "asymmetry": 0.74, "isotope": "25Mg", "quadrupole_coupling_size_MHz": 3.33, "highest_NQR_line_MHz": 0.92}, "Mg4": {"Vzz_1e21_V_per_m2": -3.16, "asymmetry": 0.05, "isotope": "25Mg", "quadrupole_coupling_size_MHz": 15.2, "highest_NQR_line_MHz": 4.55}, "Mg5": {"Vzz_1e21_V_per_m2": 0.29, "asymmetry": 0.97, "isotope": "25Mg", "quadrupole_coupling_size_MHz": 1.41, "highest_NQR_line_MHz": 0.374}, "Mg6": {"Vzz_1e21_V_per_m2": 0.113, "asymmetry": 0.57, "isotope": "25Mg", "quadrupole_coupling_size_MHz": 0.544, "highest_NQR_line_MHz": 0.155}, "Mg7": {"Vzz_1e21_V_per_m2": 0.26, "asymmetry": 0.81, "isotope": "25Mg", "quadrupole_coupling_size_MHz": 1.27, "highest_NQR_line_MHz": 0.348}, "Mg8": {"Vzz_1e21_V_per_m2": 0.12, "asymmetry": 0.87, "isotope": "25Mg", "quadrupole_coupling_size_MHz": 0.577, "highest_NQR_line_MHz": 0.156}, "Co": {"Vzz_1e21_V_per_m2": 10.5, "asymmetry": 0.69, "Vzz_axis": "at 79° to its shortest bond (to O)", "isotope": "59Co", "quadrupole_coupling_size_MHz": 106, "highest_NQR_line_MHz": 21.6}, "O1": {"Vzz_1e21_V_per_m2": -1.45, "asymmetry": 0.78, "isotope": "17O", "quadrupole_coupling_size_MHz": 0.897, "highest_NQR_line_MHz": 0.246}, "O2": {"Vzz_1e21_V_per_m2": -0.28, "asymmetry": 0.06, "isotope": "17O", "quadrupole_coupling_size_MHz": 0.176, "highest_NQR_line_MHz": 0.053}, "O3": {"Vzz_1e21_V_per_m2": 0.76, "asymmetry": 0.19, "isotope": "17O", "quadrupole_coupling_size_MHz": 0.47, "highest_NQR_line_MHz": 0.14}, "O4": {"Vzz_1e21_V_per_m2": -3.98, "asymmetry": 0.01, "isotope": "17O", "quadrupole_coupling_size_MHz": 2.47, "highest_NQR_line_MHz": 0.74}, "O5": {"Vzz_1e21_V_per_m2": 0.98, "asymmetry": 0.56, "isotope": "17O", "quadrupole_coupling_size_MHz": 0.604, "highest_NQR_line_MHz": 0.172}, "O6": {"Vzz_1e21_V_per_m2": 0.66, "asymmetry": 0.26, "isotope": "17O", "quadrupole_coupling_size_MHz": 0.411, "highest_NQR_line_MHz": 0.122}, "O7": {"Vzz_1e21_V_per_m2": -0.26, "asymmetry": 0.24, "isotope": "17O", "quadrupole_coupling_size_MHz": 0.162, "highest_NQR_line_MHz": 0.048}, "O8": {"Vzz_1e21_V_per_m2": 0.16, "asymmetry": 0.02, "isotope": "17O", "quadrupole_coupling_size_MHz": 0.099, "highest_NQR_line_MHz": 0.03}}}, "ground_state": {"method": "r²SCAN+U", "program": "dft", "energy_above_hull_meV_per_atom": 43, "magnetic_order": "ferromagnetic", "kind_of_order_is_decided_in_this_method": false}, "notes_on_the_results": {"notes": ["By Löwdin's projections, Co's d orbitals hold 7.29 electrons, and dxy + dx²−y² − (dxz + dyz)/2 − dz² is +0.24, with z along the axis of Vzz. These counts move charge from anions to cations, so they compare only between sites with like neighbours, and to about 0.03 electron. A positive imbalance makes Vzz more positive, but uneven p orbitals, which aren't counted, often outweigh it.", "The gradients are those of the magnetic state, whose order, uneven filling of the orbitals or slight distortion can give a site a gradient or an asymmetry that the structure's symmetry forbids. Where it makes a site's atoms differ, the largest is given. Vzz runs from −0.10 to +0.11 at Mg6. An NQR line leaves out the hyperfine field of that order, which would split it.", "Where the asymmetry is near 1, Vzz's sign and axis say little.", "The remaining notes are on the crystal's structure and ground state.", "The magnetic order is undecided, since the lowest states are too close to rank with confidence. The spins lie 8.5 Å or more apart and hardly couple, so they would be paramagnetic at all but the lowest temperatures.", "The gap depends on the order: in r²SCAN+U and on the same k-points, another state, with opposed spins and no net moment, has a gap that is 0.23 eV wider.", "The electrons with a U may settle in several states, and this is the lowest that a search found in this cell."]}, "run_times": {"this_property": ["r²SCAN+U single point with electric field gradients (64 atoms, 54 k-points, spin-polarised): 2.4 min on 16 vCPUs (Intel Xeon).", "r²SCAN+U single point (64 atoms, 54 k-points, spin-polarised): 4.6 min on 16 vCPUs (Intel Xeon).", "Together these used 1.9 vCPU-hours."]}}